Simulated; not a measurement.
{"formula": "Li10N3Cl", "space_group": "P-6m2", "property": "refractive index and optical absorption", "method": {"name": "r²SCAN by independent particles, moved to HSE06's gap, without excitons, local fields, phonons or spin–orbit coupling", "program": "dft", "known_error": "In our tests on 54 crystals with direct gaps over 1.2 eV, it missed the refractive index measured below the gap by 3% on average, while Abbe numbers were about a quarter too high, and absorption near the edge was often only half the measured."}, "notes": ["The onsets share the error of HSE06's gap. In our tests on 150 semiconductors to which it gave 1 to 4 eV, HSE06 missed the measured gap by 0.3 eV on average, and was up to about 1 eV too narrow in ionic ones.", "The remaining notes are on the crystal's structure and ground state.", "The gap in r²SCAN is typically 20 to 30% too narrow, by our tests."], "caution": "Some of these results are doubtful; see the notes after them.", "structure": {"cell": {"a": 7.325, "c": 3.815}, "sites": [["Li", "1a", 0, 0, 0], ["Li", "3j", 0.1678, 0.8322, 0], ["Li", "3j", 0.555, 0.445, 0], ["Li", "3k", 0.8417, 0.1583, 0.5], ["N", "3j", 0.8418, 0.1582, 0], ["Cl", "1d", "1/3", "2/3", 0.5]], "relaxed_in": "r²SCAN", "starting_structure": "a calculated one, made by putting other elements into a structure from the Materials Project or the Crystallography Open Database and relaxing it with the learned potential PET-OMat"}, "values": {"refractive_index_at_long_wavelengths": 2.0, "electronic_permittivity": 4.01, "refractive_index_at_589_nm": 2.15, "refractive_index_at_589_nm_by_polarisation": {"across c": 2.15, "along c": 2.14}, "birefringence_at_long_wavelengths": 0.012, "birefringence_at_589_nm": 0.004, "abbe_number": null, "onset_of_direct_absorption_at_1_per_μm_eV": 2.98, "onset_above_band_gap_eV": 0.48, "onset_of_direct_absorption_at_10_per_μm_eV": 3.36, "direct_absorption_at_589_nm_per_μm": 0, "efficiency_of_an_ideal_solar_cell_0.5_μm_thick_by_direct_absorption_percent": 4.0}, "ground_state": {"method": "r²SCAN", "program": "dft", "energy_above_hull_meV_per_atom": 17, "magnetic_order": "none"}, "notes_on_the_results": {"notes": ["Every transition is moved up by 0.58 eV, which makes the least direct gap 2.83 eV, as in HSE06. The band gap in HSE06 is 2.50 eV, and without phonons nothing is absorbed between the two.", "The transition across r²SCAN's least direct gap, at A, is forbidden or nearly so: its Kane energy 2|p|²/m is under 0.01 eV. The first transition at that point whose mean Kane energy is 1 eV or more lies 0.15 eV higher.", "Some polarisation reaches 1 per μm at 2.97 eV, and at 3.35 eV all of them do, a spread of 0.38 eV. By axis, it is first reached at 2.97 eV across c and 3.35 eV along c.", "Up to 10 eV, the mean ε₂, smoothed by 0.1 eV, has peaks of 6.2 at 4.7 eV and 2.0 at 7.8 eV.", "The mean index rises by 0.1406 from 656 to 486 nm, for an Abbe number of 8.2, which doesn't count, since with phonons the crystal would absorb some of that light across its indirect gap.", "Sunlight (AM1.5G) offers 6.2 mA/cm² above the band gap of 2.50 eV, of which a film 500 nm thick on a mirror, with no reflection at its front, absorbs 2.0 by direct transitions. With only the radiative loss of a perfect absorber with that gap, a film's efficiency would be 4.0%. With so indirect a gap a real film also absorbs with a phonon's help, as silicon does, and could be far more efficient."]}, "run_times": {"this_property": ["HSE06 single point with band energies (14 atoms, 96 k-points, bands at 2 k-points): 19 s on 16 vCPUs (Intel Xeon).", "r²SCAN single point with independent-particle optics (14 atoms, 128 k-points, 66 bands, k·p interpolation between the k-points): 40 s on 4 vCPUs (Intel Xeon).", "r²SCAN single point with independent-particle optics (14 atoms, 128 k-points, 1 k-point for the optics, 20 empty bands): 14 s on 4 vCPUs (Intel Xeon).", "Together these used 8.7 vCPU-minutes."]}}